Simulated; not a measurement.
{"formula": "MgSn(BO3)2", "space_group": "R-3", "property": "point defect", "of": {"defect": "Ho on Mg's site"}, "method": {"name": "r²SCAN supercell at one k-point, searched from several starting structures in PBEsol, corrected for its size, and set against HSE06's band edges, with the 4f electrons of Ho held in the core, as many as Ho³⁺ has", "program": "VASP 6.6.1, with our DFT code for the band edges and the permittivity, and pydefect 0.10.1 for the correction", "known_error": "This sort of defect wasn't checked systematically, but donors' levels deeper than 0.1 eV were 0.4 eV from measured ones on average, and anion vacancies' 0.6 eV; any level at which the 4f shell of Ho gains or loses an electron is missing, and so is any charge that needs one; formation energies were 0.5 eV off for Schottky and Frenkel pairs, nearly all in halides, and a like calculation of neutral oxygen vacancies was 0.8 eV off."}, "notes": ["Charges from +1 to −1 were calculated, in a supercell of 110 atoms whose images lie 10.3 Å apart. There, at one mean-value k-point, away from Γ, VASP relaxed ten defect structures with PBEsol, and then, with r²SCAN, the best at each charge that the defect held. A relaxation stops, often at its first step in the second functional, once it is predicted to gain under 4 meV more in the first or 8 meV in the second, and that gain is counted. One that runs out of steps may have up to 50 meV left. The size correction (after Kumagai and Oba) uses a static permittivity of 7.4 to 8.4 by axis.", "The 4f electrons of Ho are held in the core, so any band edge, level or trapping that they would bring is left out.", "The remaining notes are on the crystal's structure and ground state.", "The gap in r²SCAN is typically 20 to 30% too narrow, by our tests."], "caution": "Some of these results are doubtful; see the notes after them.", "values": {"host_band_gap_eV": 5.84, "stable_charges": null, "transition_levels": [{"charges": "+1/0", "above_valence_band_eV": null, "below_conduction_band_eV": null}, {"charges": "0/-1", "above_valence_band_eV": null, "below_conduction_band_eV": null}], "formation_energy_with_fermi_level_at_valence_band_top_eV": {"+1": -2.7, "0": null, "-1": 7.68}, "formation_energy_with_fermi_level_in_mid_gap_eV": 0.22, "growth_for_these_energies": {"favours_the_defect": "most", "chemical_potentials_from_elements_at_0_K_eV": {"Ho": -6.34, "Mg": -3.71}, "in_equilibrium_with": ["elemental Sn", "solid SnO₂ from the Materials Project", "solid HoBO₃ from the Materials Project", "solid HoB₃O₆ from the Materials Project"]}, "unpaired_electrons_outside_4f_shells": {"+1": 0, "0": 1, "-1": 0}}, "structure": {"cell": {"a": 4.715, "c": 14.937}, "sites": [["Mg", "3a", 0, 0, 0], ["Sn", "3b", 0, 0, 0.5], ["B", "6c", 0, 0, 0.248], ["O", "18f", 0.0024, 0.2932, 0.2485]], "relaxed_in": "r²SCAN", "starting_structure": "a calculated one from the Materials Project"}, "ground_state": {"method": "r²SCAN", "program": "our DFT code", "energy_above_hull_meV_per_atom": 0, "magnetic_order": "none"}, "notes_on_the_results": {"notes": ["Aligned by the mean electrostatic potential, HSE06's valence-band top lies 0.89 eV below r²SCAN's, and its conduction-band bottom 0.25 eV above r²SCAN's, whose gap is 4.70 eV with the supercell's settings. These values leave out spin–orbit coupling, which hardly changes the ground state's gap. Unless it is said below, a deep level stays put while those edges move, so its depth changes by that edge's shift.", "The charges' crossing (+1/−1) lies 5.19 eV above the valence-band top.", "At a charge of +1, it has 6 O at 2.22 Å, where Mg had 6 O at 2.11 Å. At a charge of −1, it has 6 O at 2.10 to 2.32 Å, where Mg had 6 O at 2.11 Å, and lies 0.3 Å off the site, and one O atom has moved 0.7 Å off its site. At a charge of 0 the defect has the localised electron. 44% of its orbital is on one Sn, with 39% in all on five O nearby. The Sn's 6 bonds to O, of 2.04 to 2.09 Å, lengthen by between 0.09 and 0.22 Å.", "The following capture's numbers are only for information, and aren't settled, since the energy of one of its two charges isn't. At a charge of 0 the defect can capture a hole from the valence-band top, which frees 4.72 eV. The atoms then move, by 2.4 amu^½ Å in mass-weighted distance, and give 1.58 eV to phonons, so the emission peaks at 3.14 eV. Of that relaxation, 0.34 eV is the correction for the cell's size, mostly for the ions' polarisation beyond it. The motion and its forces are only those within the cell. By the forces that set off that motion, the phonons' mean energy is 77 meV, and so the Huang–Rhys factor is 20. That makes the band 0.82 eV wide at half its height in the cold, and 0.87 eV at 300 K. The two states' parabolas cross 1.6 eV up, which is the classical barrier to capture without light. Any error in HSE06's gap passes into these energies.", "At a charge of 0 the electron is loosely trapped. In our tests such ones came out up to 1.1 eV deeper than in HSE06, so that charge's energy and levels aren't settled.", "These numbers aren't settled, and are only for information. The charges that came out stable are +1, 0 and −1. With the Fermi level at the valence-band top, the formation energy came out at 2.02 eV at a charge of 0. A localised carrier's energy is from an orbital of the distorted cell without it, and moves with its band edge from r²SCAN to HSE06. Counted from the valence-band top, the runs put the level (+1/0) at 4.72 eV and the level (0/−1) at 5.66 eV.", "O₂ is taken as no richer than at 1000 K and 1 bar, and all else is at 0 K. With the Fermi level less than 2.70 eV above the valence-band top its energy is below zero, so it would form until it had pushed the Fermi level back.", "Only the nearest neighbours are listed, so longer bonds may be left out. HSE06 often makes so wide a gap too narrow, by a few tenths of an eV or, in the widest, by over 2 eV, so levels may lie further from one edge or both than is given, and one just inside the true gap may be missed. The edges' error also passes into the formation energies of charged states, and of those with a shallow or localised carrier."]}, "run_times": {"this_property": ["Our DFT code, r²SCAN single point (10 atoms, 100 k-points): 6 s on 4 vCPUs (AMD EPYC).", "Our DFT code, HSE06 single point with band energies (10 atoms, 4×4×4 k-mesh, bands at 1 k-point): 15 s on 16 vCPUs (AMD EPYC).", "Our DFT code, r²SCAN single point with band energies (10 atoms, 200 k-points, bands at 4 k-points): 8 s on 4 vCPUs (AMD EPYC).", "Our DFT code, r²SCAN DFPT Γ-point phonons, permittivity and Born charges with their ground state (10 atoms, 100 k-points, further k-points of its own for the field's response): 16 s on 16 vCPUs (AMD EPYC).", "pydefect, finite-size charge corrections, 12 runs: 2 to 4 s each on 4 vCPUs, summing to 28 s.", "Its runs, timed or not, include those on the perfect crystal, and any on an element, but not those behind its hull of competing phases."]}}